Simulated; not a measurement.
{"formula": "SnS2", "space_group": "P-3m1", "property": "relaxed structure and ground state", "method": {"name": "optB88-vdW", "program": "VASP 6.6.1", "in_general": "The crystal is relaxed with density functional theory in VASP, a plane-wave PAW code, using optB88-vdW, a nonlocal van der Waals functional, with spin. DFT starts from a learned potential's guess (PET-MAD or PET-OMat) where that lies near the starting structure, and from the starting structure too where the guess goes far. A few collinear magnetic orders are tried wherever a moment survives, and the relaxation keeps the starting symmetry unless such an order lowers it. All this is at 0 K, for perfectly ordered crystals, without zero-point energy, spin–orbit coupling or a Hubbard U. VASP gives the energies, forces and stresses, and our own optimiser moves the atoms and the cell, with the stress corrected for the finite cutoff."}, "structure": {"cell": {"a": 3.71, "c": 5.908}, "sites": [["Sn", "1a", 0, 0, 0], ["S", "2d", "1/3", "2/3", 0.2512]], "relaxed_in": "optB88-vdW", "starting_structure": "a measured one from the Crystallography Open Database", "before_relaxation": {"space_group": "P-3m1", "cell": {"a": 3.646, "c": 5.893}, "sites": [["Sn", "1a", 0, 0, 0], ["S", "2d", "1/3", "2/3", 0.2473]]}}, "values": {"volume_Å3_per_atom": 23.48, "density_g_per_cm3": 4.31, "formation_energy_eV_per_atom": -0.44, "band_gap_eV": 1.16, "least_direct_gap_eV": 1.46, "magnetic_order": "none"}, "measured": ["Measured at 294 K: a = 3.646 Å and c = 5.893 Å (Dalton transactions, 2016; COD 7038079). The relaxed volume is 3.8% larger. In the measured cell, the relaxed fractional coordinates put every atom within 0.03 Å of its measured place."], "notes_on_the_results": {"notes": ["Relaxed SnS₂: space group P-3m1, 3 atoms in the primitive cell, 23.48 Å³ per atom, 4.31 g/cm³", "Neighbours: Sn has 6 S at 2.61 Å [SnS₆ octahedron]. S has 3 Sn at 2.61 Å. The shortest Sn–Sn distance is 3.71 Å.", "The strongest bonds, judged by their lengths, form layers, and the shortest contact between those is S–S at 3.64 Å.", "Formation energy: −0.440 eV per atom, from grey Sn (space group Fd-3m) and orthorhombic S₈ (space group Fddd).", "Magnetism: no moments survive from a start with parallel spins.", "Band gap (optB88-vdW): 1.16 eV, indirect, from a point near k = (0.07, 0.05, 0.01) to a point near k = (0, 0.45, 0.33). The least direct gap is 1.46 eV, at Γ. Here k is in the reciprocal axes of the conventional cell."]}, "run_times": {"this_calculation": ["The learned potential PET-MAD, first guess at the structure, which DFT may not use (3 atoms): 9 s on 4 vCPUs (Intel Xeon).", "VASP, optB88-vdW single point (3 atoms, 75 k-points, spin-polarised, light settings): 16 s on 16 vCPUs (AMD EPYC).", "The learned potential PET-OMat, finite-difference Hessian to precondition DFT's relaxation, 2 runs (3 atoms): 7 to 8 s each on 4 vCPUs (AMD EPYC).", "VASP, optB88-vdW relaxation, 2 runs (3 atoms): 52 s (320 k-points, 3 steps) and 69 s (75 k-points, 4 steps) on 16 vCPUs (AMD EPYC).", "VASP, optB88-vdW single point with band energies (3 atoms, 144 k-points, bands at 181 k-points): 31 s on 16 vCPUs (AMD EPYC).", "Together these used 46 vCPU-minutes."]}}